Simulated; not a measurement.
{"title": "Ligand's substitution by a radical, on hydroxylated anatase TiO₂(001), with 4.7 terminal OH per nm²: first Ti(NMe₂)₄ binds at O–H and loses NMe₂ as HNMe₂; and in this step the radical O replaces the grafted group's NMe₂, which leaves as a radical", "sort": "ligand's substitution by a radical", "process": "Steps of this sort occur in a plasma's half-cycle of atomic layer deposition. These molecules and this surface are one of many combinations that were calculated for comparison, and need not be a working process.", "equation": "O–Ti(NMe₂)₃* + O → O–TiO(NMe₂)₂* + NMe₂", "notation": "A star marks what is bound to the surface. The atoms before a grafted atom count the surface's hydrogens that its ligands have taken, and it may be bonded to more. NMe₂ is dimethylamido.", "surface": "hydroxylated anatase TiO₂(001), with 4.7 terminal OH per nm², carrying the product of O–H* + Ti(NMe₂)₄ → O–Ti(NMe₂)₃* + HNMe₂. Its Ti atom is bonded to one O of the face's own", "molecules": ["Ti(NMe₂)₄, tetrakis(dimethylamido)titanium (TDMAT)", "O, oxygen atom"], "series": [{"series": "on several surfaces: first Ti(NMe₂)₄ binds at X–H and loses NMe₂ as HNMe₂; and in this step the radical O replaces the grafted group's NMe₂, which leaves as a radical", "what_changes": "the surface", "here": "hydroxylated anatase TiO₂(001), with 4.7 terminal OH per nm²"}, {"series": "on hydroxylated anatase TiO₂(001), with 4.7 terminal OH per nm²: first TiL₄ binds at O–H and loses L as HL; and in this step the radical O replaces the grafted group's L, which leaves as a radical", "what_changes": "the ligand L", "here": "NMe₂"}, {"series": "on hydroxylated anatase TiO₂(001), with 4.7 terminal OH per nm²: first Ti(NMe₂)₄ binds at O–H and loses NMe₂ as HNMe₂; and in this step the radical R replaces the grafted group's NMe₂, which leaves as a radical", "what_changes": "the radical R", "here": "O"}], "method": {"slab": "The slab was cut from the bulk crystal, with 4 trilayers, of which the lowest 2 are held. Split water has opened every third row of its Ti–O–Ti bridges, at places that were sought with the learned potential PET-MAD and ranked in r²SCAN+rVV10. Its back has the same ending, which is held too. The cell has r²SCAN+rVV10's own lattice constants. The spacing of the opened rows is this cell's, and the slab leaves out the real clean face's reconstruction. One OH in six gives no hydrogen bond. For this record DFT relaxed all but the 63 held atoms of the slab's 153 (Ti₃₇C₆H₂₉N₃O₇₈), in a periodic cell of 11.33 by 11.33 Å at 90° (1.28 nm²) that is 27.5 Å high.", "dft": "Plane-wave PAW DFT in our DFT code, with a cutoff of 540 eV (around which the plane waves fade out), a 2×2 mesh of k-points shifted from Γ by 0.5 and 0.5 of a step, Gaussian smearing of 0.01 eV and a dipole correction. Each gas is one molecule in a box, at the same cutoff. Structures were converged on r²SCAN+rVV10's own forces, to 0.03 eV/Å unless a doubt says otherwise, by our optimiser, in which a learned potential only chooses the next point. Each energy is then a single point with a search for lower electronic states, magnetic ones included. The values in HSE06-D3(BJ), rev-vdW-DF2 and RPBE are such single points on r²SCAN+rVV10's structures, and not those methods' own minima or saddles. RPBE has no dispersion term, so can put a state that dispersion binds, as it does a large adsorbed molecule, far too high.", "search": "Paths were searched with the potential PET-MAD (PET-MAD-S 1.6, learned from r²SCAN without spin), with D3(BJ) added. From 3 choices of reacting atoms it relaxed 160 poses with the bonds half made, tried to climb from 0 of them to saddles, and drove the bonds from 52 other starts, and found 0 paths. A path, or another reaction altogether, may exist.", "zero_point_terms": "They are harmonic, from the vibrations of 14 atoms at and around the reacting bonds, with all the others held. Each is for r²SCAN+rVV10's own states, and needn't suit a method whose value is between others.", "warnings": "The optimiser's points go through the program's interface for dynamics, which can warn of a trajectory's energy whenever the search jumps to an unrelated structure. A real change of electronic state at a given structure shows against its single point, and is then listed as a doubt."}, "known_errors": ["This sort of step hasn't been checked against measurements. Where 17 of our saddles' energies from the gas were set against experiments, mostly for small molecules on silicon and metals, r²SCAN+rVV10 was off by 0.38 eV on average (70% of their mean size), and too low in 16. On the same structures the error was 0.30 eV (55%) in rev-vdW-DF2, 0.28 eV (51%) in RPBE.", "In 97 random steps of this kind, searched with one potential, a second search with twice the tries found a path more than 0.1 eV lower, or one with no barrier, in 16, where barriers averaged 0.9 eV. Three slower ones hadn't ended, and neither search can find a mechanism that wasn't among its routes.", "On our structures, mostly of non-metals, VASP's single points repeated 133 of r²SCAN+rVV10's barriers to 0.008 eV on average (1% of their mean size), and 159 reaction energies to 0.012 eV (1%). A finer k-mesh moved such values by under 0.01 eV on average (under 1%), and by 0.17 eV at most.", "Energies are electronic ones, extrapolated to no smearing, with no zero-point, thermal or entropy terms and no spin–orbit coupling. They hold for this slab and coverage, and the slab's size wasn't varied for this case."], "doubts": ["Some of these results are doubtful; see the notes after them."], "reacting_bonds": {"where_the_product's_search_began": "at the grafted Ti", "bonds_to_form": ["Ti126–O154"], "bonds_to_break": ["Ti126–N128"]}, "outcome": "No path for this step was found, so the barrier is unknown. One search ended thus: “The search with the potential found no path.” The surface after the step is the product that the potential put first, relaxed by DFT. The lowest product found is another.", "values": [{"quantity": "barrier", "definition": "No path was found.", "eV": null}, {"quantity": "reaction energy", "definition": "The energy of the products apart less that of the reactants apart. It's negative where the step releases energy.", "eV": {"r²SCAN+rVV10": -2.27, "HSE06-D3(BJ)": -1.85, "rev-vdW-DF2": -2.43, "RPBE": -2.97}, "agreement": "The slab's 3 methods with dispersion agree on the sign, and span 0.58 eV, or 26% of r²SCAN+rVV10's value. RPBE, without dispersion, has the same sign as r²SCAN+rVV10.", "zero_point_term_to_add_eV": {"r²SCAN+rVV10": -0.07}}, {"quantity": "reaction energy to the lowest product found", "definition": "The same equation's energy, to the lowest product of a separate search over sites and conformers, which a learned potential proposed and DFT relaxed. No path to that product was calculated. This case's series take this value. Its route or site, before it relaxed: at the grafted Ti. In it Ti126 is bonded to O154, N128, N146, O119 and O112; O154 is bonded to Ti126.", "eV": {"r²SCAN+rVV10": -2.89, "HSE06-D3(BJ)": -2.5, "rev-vdW-DF2": -3.01, "RPBE": -3.19}, "agreement": "The slab's 3 methods with dispersion agree on the sign, and span 0.51 eV, or 18% of r²SCAN+rVV10's value. RPBE, without dispersion, has the same sign as r²SCAN+rVV10."}], "states": {"about": "All of these are r²SCAN+rVV10's, unless a key names another method. An atom's number is its place in the cell, and a bonded neighbour is any atom within about 1.3 times the sum of the covalent radii, which at a saddle can be a mere contact. Atoms' moments are Hirshfeld's. A slab's gap and edges are those of the whole thin slab at its k-points, surface states and underside included, so they aren't the material's own. Those points omit Γ, so they can overstate even the slab's gap, and serve only to compare states. Where a molecule has no bound empty level, its LUMO is a state of its box. The dipole is the whole cell's, and is positive where its positive end is on top.", "in_order": [{"state": "the surface before the step", "is": "a minimum", "lengths_Å": {"Ti126–N128": 1.88}, "bonded_neighbours_Å": {"Ti126": "N146 1.88, N128 1.88, N137 1.88, O119 1.95", "N128": "C129 1.44, C127 1.45, Ti126 1.88"}, "bader_charges_e": {"Ti126": 2.07, "N128": -1.2}, "gap_eV": {"r²SCAN+rVV10": 1.12, "HSE06-D3(BJ)": 2.07}, "band_edges_from_the_vacuum_eV": {"r²SCAN+rVV10": {"highest_filled": -5.37, "lowest_empty": -4.25}, "HSE06-D3(BJ)": {"highest_filled": -6.0, "lowest_empty": -3.93}}, "dipole_e_Å": 0.47}, {"state": "the arriving gas", "is": "an atom of O", "bonded_neighbours_Å": {"O154": "none"}, "bader_charges_e": {"O154": 0.0}, "moments_muB": {"molecule": 2.0, "O154": 2.0}}, {"state": "the surface after the step", "is": "a minimum", "lengths_Å": {"Ti126–O154": 1.63}, "bonded_neighbours_Å": {"Ti126": "O154 1.63, O119 1.93, N146 1.97, N137 2.02", "O154": "Ti126 1.63"}, "bader_charges_e": {"Ti126": 2.08, "O154": -0.94}, "moments_muB": {"cell": 1.0, "N137": 0.42, "N146": 0.35}, "gap_eV": {"r²SCAN+rVV10": 1.12, "HSE06-D3(BJ)": 1.62}, "band_edges_from_the_vacuum_eV": {"r²SCAN+rVV10": {"highest_filled": -5.44, "lowest_empty": -4.32}, "HSE06-D3(BJ)": {"highest_filled": -5.73, "lowest_empty": -4.11}}, "dipole_e_Å": 0.62}, {"state": "the leaving gas", "is": "a molecule of C₂H₆N", "bonded_neighbours_Å": {"N128": "C129 1.43, C127 1.43"}, "bader_charges_e": {"N128": -0.78}, "moments_muB": {"molecule": 1.0, "N128": 0.74}, "homo_lumo_gap_eV": {"r²SCAN+rVV10": 3.27, "HSE06-D3(BJ)": 4.39}}]}, "structures": {"about": "Positions in Å of the reacting groups and the atoms that hold them, with the vacuum along +z. The slab is periodic in its plane, so two bonded atoms may be printed a cell apart. The minima and saddles are r²SCAN+rVV10's.", "the surface before the step": "O119 7.43 5.09 17.07; Ti126 7.20 5.36 18.99; C127 6.50 2.69 19.52; N128 7.49 3.71 19.84; C129 8.56 3.22 20.68; H130 6.97 1.82 19.05; H131 5.97 2.36 20.42; H132 5.75 3.08 18.81; H133 8.16 2.84 21.64; H134 9.26 4.02 20.90; H135 9.10 2.39 20.20; N137 5.51 6.01 19.50; N146 8.49 6.60 19.57", "the surface after the step": "O119 7.62 5.03 17.00; Ti126 8.19 5.35 18.82; N137 9.48 4.06 19.68; N146 6.66 5.05 20.02; O154 8.78 6.83 19.12"}, "notes_on_the_results": {"doubts": ["The prepared surface is metastable. In r²SCAN+rVV10 the step before also gave a product 0.73 eV lower, in which a further proton or ligand had moved."]}, "run_times": ["search for the lowest product with the learned potential PET-MAD and D3(BJ), 2 runs (154 to 163 atoms): 810 to 1,537 s each on 16 vCPUs (AMD EPYC).", "first guesses at the step's saddles with the learned potential PET-MAD and D3(BJ) (163 atoms): 971 s on 16 vCPUs (AMD EPYC).", "relaxations with a learned potential, and not DFT (153 atoms): 48 s on one shared H100.", "checks of the proposed structures with the learned potential PET-MAD and D3(BJ) (163 atoms): 94 s on 8 vCPUs (Intel Xeon).", "r²SCAN+rVV10 relaxation in our DFT code, with the learned potential PET-MAD choosing the steps, 14 runs (126 to 153 atoms): 74 to 3,607 s each on 16 vCPUs (AMD EPYC, Intel Xeon).", "r²SCAN+rVV10 single point in our DFT code, with a search for lower electronic states, 14 runs (126 to 153 atoms): 214 to 1,192 s each on 16 vCPUs (AMD EPYC, AMD EPYC 9755, Intel Xeon, Intel Xeon 6975P-C, Intel Xeon Platinum 8488C).", "r²SCAN+rVV10 relaxation of a molecule in our DFT code, with the learned potential PET-MAD choosing the steps (37 atoms): 52 s on 16 vCPUs (AMD EPYC).", "r²SCAN+rVV10 single point of a molecule in our DFT code, with a search for lower electronic states (37 atoms): 44 s on 16 vCPUs (AMD EPYC).", "search for the step's paths with the learned potential PET-MAD and D3(BJ) (154 atoms): 12,836 s on 16 vCPUs (AMD EPYC).", "r²SCAN+rVV10 relaxation of a molecule in our DFT code, with the learned potential PET-MAD choosing the steps, 2 runs (1 to 9 atoms): 26 to 145 s each on 8 vCPUs (AMD EPYC).", "r²SCAN+rVV10 single point of a molecule in our DFT code, with a search for lower electronic states, 2 runs (1 to 9 atoms): 25 to 29 s each on 8 vCPUs (AMD EPYC).", "rev-vdW-DF2 single point in our DFT code, with a search for lower electronic states, 6 runs (145 to 153 atoms): 361 to 1,474 s each on 16 vCPUs (AMD EPYC, Intel Xeon, Intel Xeon 6975P-C, Intel Xeon Platinum 8488C).", "RPBE single point in our DFT code, with a search for lower electronic states, 6 runs (145 to 153 atoms): 179 to 496 s each on 16 vCPUs (AMD EPYC, AMD EPYC 9755, Intel Xeon, Intel Xeon 6975P-C).", "HSE06-D3(BJ) single point in our DFT code, with a search for lower electronic states, 5 runs (145 to 153 atoms): 30 to 41 s each on one H100.", "ωB97M-V single point in our DFT code, with a search for lower electronic states, 2 runs (145 atoms): 137 to 147 s each on one H100.", "rev-vdW-DF2 single point of a molecule in our DFT code, with a search for lower electronic states, 2 runs (1 to 9 atoms): 21 to 39 s each on 8 vCPUs (AMD EPYC, Intel Xeon).", "RPBE single point of a molecule in our DFT code, with a search for lower electronic states, 2 runs (1 to 9 atoms): 10 to 25 s each on 8 vCPUs (AMD EPYC, Intel Xeon).", "HSE06-D3(BJ) single point of a molecule in our DFT code, with a search for lower electronic states, 2 runs (1 to 9 atoms): 10 to 33 s each on 8 vCPUs (AMD EPYC, Intel Xeon).", "r²SCAN+rVV10 force constants by finite differences in our DFT code, 4 runs (145 to 153 atoms): 2,813 to 4,005 s each on 16 vCPUs (AMD EPYC, Intel Xeon, Intel Xeon Platinum 8488C).", "r²SCAN+rVV10 force constants by finite differences in our DFT code, 2 runs (1 to 9 atoms): 32 to 436 s each on 8 vCPUs (AMD EPYC, Intel Xeon).", "r²SCAN+rVV10 search for saddles and their ends in our DFT code, with the learned potential PET-MAD choosing the steps (154 atoms): 54,041 s on 16 vCPUs (Intel Xeon).", "HSE06-D3(BJ) single point in our DFT code, with a search for lower electronic states (153 atoms): 39 s on one H200."]}